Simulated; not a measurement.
{"formula": "C2H6SeSCl2", "space_group": "P2_1", "property": "refractive index and optical absorption", "method": {"name": "r²SCAN+rVV10 by independent particles, moved to HSE06's gap, without excitons, local fields, phonons or spin–orbit coupling", "program": "dft", "known_error": "In our tests on three crystals of molecules or rare-gas atoms the refractive index was 6 to 9% too high, partly because their relaxed cells are denser than the measured ones."}, "notes": ["Local fields, which are strong in a molecule or a molecular ion, would lower the index most along its bonds, and can halve the birefringence.", "The onsets rest on HSE06's gap, which is too narrow in such crystals, and leave out excitons, which lower a real edge and so take back much of that error, or reverse it. In our two tests, that gap lay 0.3 and 0.4 eV above the measured edge of absorption.", "Coordinates of k are in the reciprocal axes of the conventional cell.", "The remaining notes are on the crystal's structure and ground state.", "In a crystal of molecules, the gap in r²SCAN+rVV10 was typically 35 to 45% narrower than by G₀W₀ in our tests."], "caution": "Some of these results are doubtful; see the notes after them.", "values": {"refractive_index_at_long_wavelengths": 1.96, "electronic_permittivity": 3.85, "refractive_index_at_589_nm": 2.04, "refractive_index_at_589_nm_by_polarisation": {"at 28° from a": 1.84, "along b": 2.02, "at 20° from c": 2.23}, "birefringence_at_long_wavelengths": 0.336, "birefringence_at_589_nm": 0.391, "abbe_number": 17, "onset_of_direct_absorption_at_1_per_μm_eV": 3.88, "onset_above_band_gap_eV": 0.08, "onset_of_direct_absorption_at_10_per_μm_eV": 3.92, "direct_absorption_at_589_nm_per_μm": 0, "efficiency_of_an_ideal_solar_cell_0.5_μm_thick_by_direct_absorption_percent": 0.1}, "structure": {"cell": {"a": 6.348, "b": 6.729, "c": 7.856, "beta": 98.71}, "sites": [["C", "2a", 0.1358, 0, 0.3048], ["C", "2a", 0.1945, 0.7226, 0.8683], ["H", "2a", 0.0743, 0.8355, 0.8805], ["H", "2a", 0.1084, 0.8929, 0.2], ["H", "2a", 0.2039, 0.9293, 0.4251], ["H", "2a", 0.203, 0.6116, 0.9702], ["H", "2a", 0.2373, 0.1225, 0.2757], ["H", "2a", 0.3485, 0.7919, 0.8643], ["Se", "2a", 0.3326, 0.3467, 0.6511], ["S", "2a", 0.1122, 0.6097, 0.6631], ["Cl", "2a", 0.2687, 0.226, 0.9187], ["Cl", "2a", 0.3868, 0.4828, 0.3614]], "relaxed_in": "r²SCAN+rVV10", "starting_structure": "a measured one from the Crystallography Open Database"}, "ground_state": {"method": "r²SCAN+rVV10", "program": "dft", "energy_above_hull_meV_per_atom": 43, "magnetic_order": "none"}, "notes_on_the_results": {"notes": ["Every transition is moved up by 0.88 eV, which makes the least direct gap 3.88 eV, as in HSE06. The band gap in HSE06 is 3.80 eV, and without phonons nothing is absorbed between the two.", "The transition across r²SCAN+rVV10's least direct gap, at the zone-boundary point k = (0, 0, 0.5), is weak: its Kane energy 2|p|²/m is 0.07 eV, as a mean over polarisations. The first transition at that point whose mean Kane energy is 1 eV or more lies 0.80 eV higher. But absorption is strong just above that gap, so the transition across the least direct gap doesn't describe the edge.", "Up to 11 eV, the mean ε₂, smoothed by 0.1 eV, has 5 peaks, of which the lowest in energy and the most prominent are 2.2 at 4.1 eV, 6.4 at 5.0 eV, 7.8 at 5.5 eV and 3.3 at 8.4 eV.", "Spin–orbit coupling, which is left out, narrows the band gap by 0.07 eV, and may move the onsets by as much."]}, "run_times": {"this_property": ["HSE06 single point with band energies (24 atoms, 36 k-points, bands at 10 k-points): 34 s on 16 vCPUs (AMD EPYC).", "r²SCAN+rVV10 single point with independent-particle optics (24 atoms, 54 k-points, 122 bands, k·p interpolation between the k-points): 24 s on 16 vCPUs (AMD EPYC).", "r²SCAN+rVV10 single point with independent-particle optics (24 atoms, 54 k-points, 1 k-point for the optics, 38 empty bands): 17 s on 16 vCPUs (AMD EPYC).", "Together these used 20 vCPU-minutes."]}}